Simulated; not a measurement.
{"formula": "YHf3Ru4", "space_group": "R-3m", "property": "optical response and colour of a metal", "method": {"name": "r²SCAN", "program": "dft", "known_error": "In our tests on 21 metals, its reflectance near 633 nm missed the measured one by 4 percentage points in the median, but by 19 to 28 in copper, TiN and AuAl₂, and in an earlier test by 38 in VN."}, "notes": ["The spectrum is that of independent particles, without local fields or spin–orbit coupling. The free electrons' damping isn't calculated, but taken as 0.1 eV. The transitions between bands are smeared by 0.1 eV, and their lifetimes, which would smooth peaks and dips, are left out.", "A reflectance is a flat surface's at normal incidence, and the colour is that of its mirror reflection in daylight. They and ε are means over polarisations. The film is free-standing and has that mean ε, and the sunlight is AM1.5G. The sphere is far smaller than the wavelength, and a value for a range is a mean over photon energy. The dip is the lowest clear local minimum from 390 to 750 nm, and its place is only rough.", "The lowest plasmon is taken as the first energy at which ε₁ rises through zero with an ε₂ under 2, or under 5 if that zero is sharp. The strongest peak of energy loss can lie far higher. Over 8 eV ε₁ often grazes zero, so the plasmon can be many eV wide, and another zero could have counted. Its energy hasn't been tested against measurement."], "values": {"unscreened_plasma_energy_of_free_electrons_eV": 4.99, "polarisation_of_plasmon_and_onset": "none, as they are those of the mean ε", "lowest_plasmon_eV": 12.55, "interband_onset_eV": null, "reflectance_percent": {"450 nm": 42, "550 nm": 47, "633 nm": 53, "650 nm": 54}, "permittivity_at_633_nm": {"ε1": 2.2, "ε2": 21}, "dip_in_reflectance": {"wavelength_nm": 450, "reflectance_percent": 42}, "interband_ε2": {"0.5 eV": 16, "0.75 eV": 16, "1 eV": 13, "1.25 eV": 21, "1.5 eV": 28, "2 eV": 20, "3 eV": 15, "5 eV": 13}, "colour_CIELAB": {"L*": 75, "a*": 3, "b*": 6, "C*": 6}, "sunlight_absorbed_by_an_opaque_piece_percent": 47, "daylight_through_a_10_nm_film_percent": 26, "width_of_hyperbolic_range_eV": 0.0, "absorption_of_a_small_sphere_in_water_um2_per_um3": {"400 to 700 nm": 12, "700 to 1350 nm": 4.8}, "mean_interband_ε2_from_800_to_2500_nm": 19}, "structure": {"cell": {"a": 4.616, "c": 22.723}, "sites": [["Y", "3a", 0, 0, 0], ["Hf", "3b", 0, 0, 0.5], ["Hf", "6c", 0, 0, 0.2485], ["Ru", "6c", 0, 0, 0.128], ["Ru", "6c", 0, 0, 0.3787]], "relaxed_in": "r²SCAN", "starting_structure": "a calculated one from the Alexandria database"}, "ground_state": {"method": "r²SCAN", "program": "dft", "energy_above_hull_meV_per_atom": 21, "magnetic_order": "none"}, "notes_on_the_results": {"notes": ["The mean ε₁ first rises through zero at 0.93 eV, but with an ε₂ of 15 that is too damped to count as a plasmon. The lowest zero that is sharp, or has little loss, is the plasmon at 12.55 eV.", "Up to 8 eV, the mean ε₂ of the transitions between bands has local peaks of 20 at 0.6 eV, 29 at 1.6 eV, 21 at 4.0 eV and 11 at 6.6 eV. It is already over 1 at 0.3 eV, the lowest energy that is looked at, so no onset is given. A clear window, in which it stays under 1 just above the plasmon, is looked for only where the plasmon lies under 5 eV.", "Between 0.5 and 5 eV, a small sphere of it in water absorbs with its most prominent peak at 0.92 eV, where its cross-section for each volume is 6.5 μm² per μm³ and ε is −1.6 + 15i for the polarisation that absorbs most. By 5 eV that cross-section has risen further, to 41. The sphere's plasmon needs ε₁ near −3.5 and a small ε₂.", "From 4.12 eV to 4.21 eV, ε₁ is negative for one polarisation and positive for another. But to count as hyperbolic it has to be larger in size than ε₂ in both, and no such range is 0.05 eV wide. Within that stretch it comes nearest at 4.17 eV, where ε is 0.81 + 21i across c and −0.59 + 19i along c."]}, "run_times": {"this_property": ["r²SCAN single point with independent-particle optics (8 atoms, 500 k-points, 159 bands, k·p interpolation between the k-points): 98 s on 4 vCPUs (AMD EPYC)."]}}